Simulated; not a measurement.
{"formula": "Ni2(TeO3)Cl2", "space_group": "P2_1/m", "property": "refractive index and optical absorption", "method": {"name": "r²SCAN+U+rVV10 by independent particles, moved to HSE06's gap, without excitons, local fields, phonons or spin–orbit coupling", "program": "dft", "known_error": "We have no test on magnets, and in our tests on 54 other crystals with direct gaps over 1.2 eV, it missed the refractive index measured below the gap by 3% on average."}, "notes": ["In a magnet one shift for all transitions is crude, and those within an ion's own shell, which colour many such crystals, are missing. Local fields would lower the index and the absorption most for light polarised perpendicular to its layers. In our tests on four layered semiconductors, that index less the one within the layers was 0.2 to 0.6 too high, so a large birefringence may be half the real one, and a small one many times too small or of the wrong sign. If p, d or f levels of Te form a band edge, spin–orbit coupling mixes them, which can brighten a weak or forbidden transition, though not one that parity forbids, and can shrink the spread between polarisations.", "The onsets share the error of HSE06's gap. In our tests on 44 magnetic insulators of 3d metals, HSE06 missed the measured gap, mostly an edge of absorption, by 0.7 eV on average, and was usually too wide.", "The remaining notes are on the crystal's structure and ground state.", "In our tests on oxides of divalent Mn or Ni, the gap in r²SCAN with a U was mostly too narrow, by up to 1.8 eV.", "r²SCAN+U+rVV10 can choose the wrong magnetic order, or give one to a crystal that really has none."], "structure": {"cell": {"a": 5.025, "b": 6.65, "c": 8.026, "beta": 106.1}, "sites": [["Ni", "2a", 0, 0, 0], ["Ni", "2e", 0.2693, 0.25, 0.8014], ["Te", "2e", 0.6072, 0.25, 0.2583], ["Cl", "2e", 0.1646, 0.25, 0.5013], ["Cl", "2e", 0.7466, 0.25, 0.7937], ["O", "2e", 0.2611, 0.25, 0.0696], ["O", "4f", 0.2381, 0.541, 0.8387]], "relaxed_in": "r²SCAN+U+rVV10 (U = 2.4 eV on Ni)", "starting_structure": "a calculated one from the Open Quantum Materials Database"}, "values": {"refractive_index_at_long_wavelengths": 2.02, "electronic_permittivity": 4.07, "refractive_index_at_589_nm": 2.08, "refractive_index_at_589_nm_by_polarisation": {"at 9° from c": 2.01, "along b": 2.03, "nearly perpendicular to the bc plane": 2.18}, "birefringence_at_long_wavelengths": 0.142, "birefringence_at_589_nm": 0.164, "abbe_number": 25, "onset_of_direct_absorption_at_1_per_μm_eV": 3.95, "onset_above_band_gap_eV": 0.24, "onset_of_direct_absorption_at_10_per_μm_eV": 4.7, "direct_absorption_at_589_nm_per_μm": 0, "efficiency_of_an_ideal_solar_cell_0.5_μm_thick_by_direct_absorption_percent": 0.1}, "ground_state": {"method": "r²SCAN+U+rVV10", "program": "dft", "energy_above_hull_meV_per_atom": 18, "magnetic_order": "antiferromagnetic"}, "notes_on_the_results": {"notes": ["Every transition is moved up by 1.00 eV, which makes the least direct gap 3.89 eV, as in HSE06. The band gap in HSE06 is 3.72 eV, and without phonons nothing is absorbed between the two.", "The transition across r²SCAN+U+rVV10's least direct gap is weak: its Kane energy 2|p|²/m is 0.02 eV, as a mean over polarisations. The first transition at that point whose mean Kane energy is 1 eV or more lies 2.04 eV higher.", "Some polarisation reaches 1 per μm at 3.93 eV, and at 4.06 eV all of them do, a spread of 0.14 eV. The first polarisation lies at 9° from a and the last along b, 90° apart.", "Up to 11 eV, the mean ε₂, smoothed by 0.1 eV, has a peak of 5.2 at 6.1 eV."]}, "run_times": {"this_property": ["HSE06 single point with band energies (32 atoms, 18 k-points, bands at 6 k-points, spin-polarised): 1.8 min on 32 vCPUs (Intel Xeon).", "r²SCAN+U+rVV10 single point with independent-particle optics (32 atoms, 72 k-points, 36-point k-mesh for the optics, 313 bands, k·p interpolation between the k-points, spin-polarised): 74 s on 16 vCPUs (AMD EPYC).", "r²SCAN+U+rVV10 single point with independent-particle optics (32 atoms, 72 k-points, 1 k-point for the optics, 93 empty bands, spin-polarised): 3.8 min on 16 vCPUs (Intel Xeon).", "Together these used 2.3 vCPU-hours."]}}